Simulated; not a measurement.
{"formula": "Au2(SeO3)2(SeO4)", "space_group": "Cmc2_1", "property": "piezoelectric response", "method": {"name": "r²SCAN+rVV10, from the Berry phases and stresses of strained cells, the Born charges and the vibrations at Γ, at 0 K, with the response to a field in r²SCAN", "program": "dft", "known_error": "In our tests of r²SCAN on three crystals like wurtzite, d₃₃ was 2 to 20% from the measured one, and a soft crystal's coefficients, or those whose electrons' and atoms' parts largely cancel, can be much further off."}, "notes": ["The coefficients are the independent ones of one domain, in Voigt's notation, with x along a and y in the plane of a and b. e is for a held strain, and d for a free crystal. Both change sign in the inverted crystal.", "The values leave out spin–orbit coupling.", "The remaining notes are on the crystal's structure and ground state.", "In our tests on compounds of Rh, Ir, Pd, Pt or Au with oxygen or a halogen, the gap in r²SCAN+rVV10 was typically 30 to 50% narrower than HSE06's, which may itself be too wide."], "structure": {"cell": {"a": 16.738, "b": 6.293, "c": 8.269}, "sites": [["Au", "8b", 0.1597, 0.0324, 0], ["Se", "4a", 0, 0.1351, 0.6558], ["Se", "8b", 0.1605, 0.4587, 0.3785], ["O", "4a", 0, 0.2349, 0.476], ["O", "4a", 0, 0.2897, 0.8111], ["O", "8b", 0.0793, 0.0362, 0.1783], ["O", "8b", 0.1533, 0.3461, 0.0219], ["O", "8b", 0.1698, 0.2776, 0.535], ["O", "8b", 0.2402, 0.0287, 0.8212]], "relaxed_in": "r²SCAN+rVV10", "starting_structure": "a measured one from the Crystallography Open Database"}, "values": {"largest_longitudinal_e_C_per_m2": 0.36, "largest_longitudinal_d_pC_per_N": 16.2, "largest_shear_d_pC_per_N": 37.3, "size_of_hydrostatic_d_pC_per_N": 7.2, "largest_longitudinal_g_mV_m_per_N": 268, "largest_thickness_coupling_k2_percent": 6.8, "largest_shear_thickness_coupling_k2_percent": 9.8, "largest_clamped_film_e31f_C_per_m2": 0.25, "largest_harvesting_figure_GPa": 0.88, "e_C_per_m2": {"e15": 0.22, "e24": 0.22, "e31": 0.12, "e32": 0.08, "e33": 0.35}, "d_pC_per_N": {"d15": 11.9, "d24": 37.3, "d31": -1.1, "d32": -0.4, "d33": 8.6}, "elastic_constants_GPa": {"C11": 72.3, "C12": -2.8, "C13": 22.9, "C22": 257, "C23": 21.0, "C33": 44.8, "C44": 5.9, "C55": 18.7, "C66": 9.2}}, "ground_state": {"method": "r²SCAN+rVV10", "program": "dft", "energy_above_hull_meV_per_atom": 8, "magnetic_order": "none"}, "notes_on_the_results": {"notes": ["The longitudinal e is largest in size along (x, y, z) = (0.33, 0.00, 0.94), at +0.36 C/m². Of that, 0.00 comes from the electrons with the atoms held, and +0.36 from the atoms' shifts.", "A plate's most nearly longitudinal thickness vibration has a coupling k² of up to 6.8%, with the plate's normal along c. Along it, the static permittivity with the cell held is 4.3, and the stiffness against stretching is 45 GPa. A shear thickness vibration's k² is up to 9.8%, with the normal along b. Its motion is along (x, y, z) = (0.00, 0.00, 1.00), with an e of 0.22 C/m² in size and a stiffness at zero field of 5.9 GPa. The static permittivity along that normal is 8.4.", "In a film that its substrate holds in the plane, the transverse coefficient e₃₁,f, which is the charge on its faces for a stretch in the plane, is up to 0.25 C/m² in size, with the film's normal along (x, y, z) = (0.00, 0.92, 0.40). With that normal, e₃₁,f is −0.25 C/m² for a stretch along (x, y, z) = (0.00, −0.40, 0.92), against −0.14 for one across that. Of the −0.25, +0.90 comes from the electrons with the atoms held, and −1.15 from the atoms' shifts, which follow the vibration at 654 cm⁻¹ (89% O, by kinetic energy). The harvesting figure e₃₁,f²/ε is up to 0.88 GPa, with the normal along (x, y, z) = (0.00, 0.89, 0.45), where the film's relative permittivity is 8.1.", "In size, the largest longitudinal d is 16.2 pC/N, along (x, y, z) = (0.00, 0.75, 0.66). The largest voltage coefficient g of a plate with electrodes on its faces, which is d over the free crystal's permittivity, both along its normal, is 268 mV m/N, along (x, y, z) = (0.00, 0.59, 0.80). The largest shear coefficient of any cut is 37.3 pC/N in size, with the field along b, and the shear in a plane that contains the field. The hydrostatic coefficient, which is the polarisation that an equal pressure on all sides gives, is 7.2 pC/N in size. For a field along the polar axis, in whichever sense gives the larger result, the least of the three principal strain coefficients is −1.1 pC/N."]}, "run_times": {"this_property": ["r²SCAN+rVV10 finite-difference Γ-point phonons with their ground state (30 atoms, 48 k-points): 5.9 min on 16 vCPUs (AMD EPYC).", "r²SCAN DFPT permittivity and Born charges with their ground state (30 atoms, 48 k-points, further k-points of its own for the field's response): 4.3 min on 16 vCPUs (AMD EPYC).", "r²SCAN+rVV10 single point with Berry-phase polarisation, 7 runs (30 atoms, 144 k-points): 16 to 67 s each on 16 vCPUs, summing to 3.4 min.", "Together these used 3.6 vCPU-hours."]}}